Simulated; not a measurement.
{"formula": "Cs2CuRuCl6", "space_group": "P-3m1", "property": "relaxed structure and formation energy", "method": {"name": "r²SCAN+rVV10", "program": "dft"}, "notes": ["A learned potential took the relaxation's first steps, and DFT finished it. No distortion of lower symmetry was looked for, except any that an order of spins or orbitals brings, so the crystal may be unstable against one.", "The hull is built from a list of measured and predicted phases of these elements, in the same method. Most of those were relaxed by a learned potential and then loosely by DFT, which in a few left the potential's cell as it was.", "In our tests the cohesive energies of 22 transition metals missed by 0.4 eV per atom on average, and a compound carries its elements' errors in proportion.", "The formation energy is relative to bcc Cs, fcc Cu, hcp Ru and Cl₂ molecules.", "Our list of phases has no other structure of this formula, so none was compared.", "r²SCAN binds monovalent Cu in halides too weakly against divalent Cu and the metal, by 0.3 to 0.5 eV for each Cu atom in our tests against measurement. So it makes the real CuCl, CuBr and CuI unstable, and halides with less Cu too stable.", "Without a U, r²SCAN+rVV10 can turn an insulating oxide or halide with moments into a metal.", "The calculation leaves out spin–orbit coupling, which is strong on Ru, and can change or remove the moments, and with them the order and any gap.", "r²SCAN+rVV10 can give a metal moments that are too large, or that the real one lacks, and can choose the wrong order."], "caution": "Some of these results are doubtful; see the notes after them.", "values": {"formation_energy_eV_per_atom": -1.464, "energy_above_hull_meV_per_atom": 8, "cohesive_energy_eV_per_atom": 3.49, "band_gap_eV": 0.0, "states_at_fermi_level_per_eV_per_atom": 0.18, "unenhanced_sommerfeld_coefficient_mJ_per_K2_per_mol_of_atoms": 0.42, "density_g_per_cm3": 4.16, "volume_Å3_per_atom": 25.68, "magnetic_order": "ferromagnetic", "kind_of_order_is_decided_in_this_method": false, "net_moment_μB_per_formula_unit": 1.0, "dimensions_of_bonding": 3, "is_polar": false, "nearest_neighbours_Å": {"Ru–Cl": 2.39, "Cu–Cl": 2.5, "Cs–Cl": 3.57}, "neighbours": {"Cs": "12 Cl (6 at 3.57, 3 at 3.59 and 3 at 3.65 Å) [CsCl₁₂ anticuboctahedron]", "Cu": "6 Cl at 2.50 Å and 2 Ru at 2.91 Å [CuCl₆ octahedron, angles 86 to 94°]", "Ru": "6 Cl at 2.39 Å and 2 Cu at 2.91 Å [RuCl₆ octahedron]", "Cl": "1 Ru at 2.39 Å, 1 Cu at 2.50 Å (Ru–Cl–Cu 73°) and 4 Cs (2 at 3.57, 1 at 3.59 and 1 at 3.65 Å)"}, "lowest_mixture_of_other_formulas": [{"formula": "CsCuCl3", "space_group": "P6_122", "share_of_atoms": 0.5, "formation_energy_eV_per_atom": -1.479, "structure_is_from": "the Materials Project"}, {"formula": "Cs3Ru2Cl9", "space_group": "P6_3/mmc", "share_of_atoms": 0.467, "formation_energy_eV_per_atom": -1.57, "structure_is_from": "the Materials Project"}, {"formula": "Ru", "share_of_atoms": 0.033}], "energy_above_that_mixture_meV_per_atom": 8}, "structure": {"cell": {"a": 7.141, "c": 5.816}, "sites": [["Cs", "2d", "1/3", "2/3", 0.241], ["Cu", "1a", 0, 0, 0], ["Ru", "1b", 0, 0, 0.5], ["Cl", "6i", 0.1589, 0.8411, 0.7343]], "relaxed_in": "r²SCAN+rVV10", "before_relaxation": {"source": "a calculated one, made by putting other elements into a structure from the Materials Project or the Crystallography Open Database and relaxing it with the learned potential PET-OMat", "space_group": "P-3m1", "cell": {"a": 7.342, "c": 6.081}, "sites": [["Cs", "2d", "1/3", "2/3", 0.2558], ["Cu", "1a", 0, 0, 0], ["Ru", "1b", 0, 0, 0.5], ["Cl", "6i", 0.1518, 0.8482, 0.7327]]}}, "notes_on_the_results": {"notes": ["The states at the Fermi level are averaged over about 0.1 eV. Its bands overlap so little that this average may be what gives it most of them, so they and the Sommerfeld coefficient are only rough.", "Through its 6 Cl, Cu shares faces with 2 Ru. Through its 6 Cl, Ru shares faces with 2 Cu. That count leaves out Cs.", "The magnetic order is undecided, since the lowest states are too close to rank with confidence.", "The Ru ions lie on a symmetry axis and, by a rough count from the net moment, may have their d level partly filled. Uniform strains that split it led to no clearly lower state, but no run started from a Jahn–Teller distortion that alternates from ion to ion. So r²SCAN+rVV10 could have missed a gap that needs such a distortion, or an order of the orbitals or charges.", "It has no gap, as the valence and conduction bands overlap, by at least 0.03 eV."], "on_the_method": {"known_error": "On compounds with a large volume per atom in our tests, it missed measured formation enthalpies by 0.06 eV per atom and volumes by 1.7% on average. Its competing phases and elements may have used any of our builds. Put on one zero, their energies agreed within 0.13 meV per atom in nine of ten, but about one magnetic run in fifty ended in another state."}}, "run_times": {"relaxation_and_ground_state": ["r²SCAN+rVV10 single point, 10 runs (10 atoms): from 4 s (80 k-points, light settings) to 22 s (60 k-points, spin-polarised, light settings) on 4 vCPUs, summing to 1.9 min.", "r²SCAN+rVV10 single point, 6 runs (spin-polarised): from 12 s (20 atoms, 48 k-points, light settings) to 54 s (20 atoms, 216 k-points) on 16 vCPUs (Intel Xeon), summing to 2.1 min.", "r²SCAN+rVV10 relaxation (10 atoms, 189 k-points, spin-polarised, 5 steps): 20 s on 16 vCPUs (Intel Xeon).", "r²SCAN+rVV10 single point with band energies, 4 runs (10 atoms, 432 k-points, spin-polarised): from 8 s (bands at 20 k-points) to 19 s (bands at 31 k-points) on 16 vCPUs, summing to 57 s.", "Together these used 62 vCPU-minutes."]}}